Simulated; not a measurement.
{"formula": "Zr5FeSn3", "space_group": "P6_3/mcm", "property": "Bader charges", "method": {"name": "r²SCAN, with Bader's analysis of the density", "program": "our DFT code", "known_error": "In our tests on over 100 crystals, our DFT code's and VASP's mean charges of an element differed by 0.01 e in the median, and by about 0.3 e at most, in perchlorates, where our DFT code's match a calculation with all the electrons."}, "notes": ["Sites are numbered by element in the order of the structure's list, and are given only where an element's atoms differ by 0.05 e or more.", "A Bader charge is not an oxidation state: in a salt it's usually smaller, and in an alloy it also counts how the atoms share the space.", "Our own script averages the atoms' charges, and gives any maximum of the density on a bond between two like atoms of a non-metal or metalloid to those atoms.", "Electrons between the atoms, as in an electride, count as an atom's unless the density has a maximum there.", "The values leave out spin–orbit coupling.", "The remaining notes are on the crystal's structure and ground state.", "r²SCAN puts the magnetic metals Cr, Fe and Co too low in energy beside many of their compounds, so one that has been made can seem unstable, most of all where that element is among its competing phases.", "r²SCAN can give a metal moments that are too large, or that the real one lacks, and can choose the wrong order."], "structure": {"cell": {"a": 8.67, "c": 5.869}, "sites": [["Zr", "4d", "1/3", "2/3", 0], ["Zr", "6g", 0.2582, 0, 0.25], ["Fe", "2b", 0, 0, 0], ["Sn", "6g", 0.6122, 0, 0.25]], "relaxed_in": "r²SCAN", "starting_structure": "a guess, made by putting other elements into a known structure and scaling its cell"}, "values": {"mean_charges_e": {"Zr": 1.14, "Fe": -1.08, "Sn": -1.55}, "charges_of_unlike_sites_e": {"Zr1": 0.98, "Zr2": 1.25}, "mean_basin_volumes_Å3": {"Zr": 16.8, "Fe": 18.8, "Sn": 29.4}}, "ground_state": {"method": "r²SCAN", "program": "our DFT code", "energy_above_hull_meV_per_atom": 26, "magnetic_order": "ferromagnetic"}, "run_times": {"this_property": ["Our DFT code, r²SCAN single point with Bader charges (18 atoms, 432 k-points, spin-polarised): 2.1 min on 16 vCPUs (Intel Xeon)."]}}